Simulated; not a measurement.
{"formula": "C3H9N9O2", "space_group": "P2_1", "property": "band gap under pressure", "method": {"name": "r²SCAN+rVV10, from cells of slightly less and more volume with the shape and atoms relaxed, at 0 K", "program": "dft", "known_error": "In our tests of r²SCAN on nine mostly stiff crystals without moments, the gap's dE/d ln V was on average 1.0 eV from the measured one and its dE/dP 7 meV per GPa, though a soft crystal's error per GPa can be many times that."}, "notes": ["Its molecules, chains or layers are only weakly bound to one another, so the modulus, and any slope per GPa, is rough.", "The remaining notes are on the crystal's structure and ground state.", "In a crystal of molecules, the gap in r²SCAN+rVV10 was typically 35 to 45% narrower than by G₀W₀ in our tests."], "caution": "Some of these results are doubtful; see the notes after them.", "values": {"gap_slope_with_pressure_meV_per_GPa": 9.8, "gap_slope_with_log_volume_eV": -0.17, "least_direct_gap_slope_with_log_volume_eV": 0.34, "hydrostatic_bulk_modulus_GPa": 17.6}, "structure": {"cell": {"a": 3.529, "b": 8.186, "c": 13.68, "beta": 93.52}, "sites": [["C", "2a", 0.0108, 0, 0.3151], ["C", "2a", 0.4025, 0.6605, 0.1181], ["C", "2a", 0.3814, 0.9501, 0.5549], ["H", "2a", 0.1103, 0.4544, 0.08], ["H", "2a", 0.1343, 0.6047, 0.9876], ["H", "2a", 0.1619, 0.9647, 0.6069], ["H", "2a", 0.3918, 0.5, 0.2295], ["H", "2a", 0.3643, 0.3904, 0.864], ["H", "2a", 0.3687, 0.188, 0.7427], ["H", "2a", 0.466, 0.3365, 0.4294], ["H", "2a", 0.4584, 0.8408, 0.0182], ["H", "2a", 0.5694, 0.0555, 0.5581], ["O", "2a", 0.0937, 0.7568, 0.8837], ["O", "2a", 0.1769, 0.3017, 0.2618], ["N", "2a", -0.0017, 0.7083, 0.7971], ["N", "2a", 0.0408, 0.8081, 0.4218], ["N", "2a", 0.0875, 0.3425, 0.6676], ["N", "2a", 0.0941, 0.5594, 0.7762], ["N", "2a", 0.1988, 0.0659, 0.3936], ["N", "2a", 0.2071, 0.9416, 0.4562], ["N", "2a", 0.2292, 0.558, 0.0537], ["N", "2a", 0.4863, 0.6115, 0.209], ["N", "2a", 0.4953, 0.8102, 0.0895]], "relaxed_in": "r²SCAN+rVV10", "starting_structure": "a measured one from the Crystallography Open Database"}, "ground_state": {"method": "r²SCAN+rVV10", "program": "dft", "energy_above_hull_meV_per_atom": 296, "band_gap_eV": 3.53, "magnetic_order": "none"}, "notes_on_the_results": {"notes": ["With 2% less and more volume (steps of 0.02 in ln V), and the shape and atoms relaxed, the pressure changes by +0.38 and −0.32 GPa, which is a bulk modulus of 17.6 GPa. Each 1% of volume changes a by 0.65%, b by −0.06% and c by 0.47%, and the angles too.", "The r²SCAN+rVV10 gap changes by +4 meV when squeezed and by −3 meV when stretched, so dE/d ln V is −0.17 eV and dE/dP is 9.8 meV per GPa.", "The least direct gap changes by −7 meV when squeezed and by +7 meV when stretched, so its dE/d ln V is 0.34 eV and its dE/dP is −19.5 meV per GPa.", "A slope of under 1 eV in the volume is within the method's error, so even its sign is unsure."]}, "run_times": {"this_property": ["r²SCAN+rVV10 relaxation in a fixed cell, 9 runs (46 atoms, 96 k-points): from 13 s (1 step) to 2.3 min (10 steps) on 16 vCPUs, summing to 11 min.", "r²SCAN+rVV10 single point with band energies, 3 runs (46 atoms, 36 k-points): from 25 s to 29 s (both of those: bands at 36 k-points) on 16 vCPUs (Intel Xeon), summing to 80 s.", "Together these used 3.2 vCPU-hours."]}}